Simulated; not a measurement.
{"formula": "InGaS3", "space_group": "Cmc2_1", "property": "infrared spectrum", "method": {"name": "r²SCAN+rVV10, from the harmonic vibrations at Γ and the Born charges, with the response to a field in r²SCAN", "program": "dft", "known_error": "In our tests of r²SCAN on 200 measured infrared and Raman lines of 41 crystals, half of the frequencies were within 1.6% and nine in ten within 7%, soft ones worst, but no intensity was compared with a measurement."}, "notes": ["By symmetry, the optical modes are 5A2, seen in Raman spectra alone; and 9A1 + 4B1 + 9B2, seen in both Raman and infrared spectra.", "Only a few kinds of bond are examined in naming a mode's motion, so it may also stretch others.", "The lines are at their harmonic, transverse frequencies. Stability away from Γ wasn't calculated. Intensities are areas, averaged over directions and for a mole of the formula as it's written. A relative one has the largest as 100, and is null where symmetry forbids the line. Brackets give the direction of the field that is absorbed. Only the main shares of the kinetic energy are given.", "The remaining notes are on the crystal's structure and ground state.", "The gap in r²SCAN+rVV10 is typically 20 to 30% too narrow, by our tests."], "structure": {"cell": {"a": 3.763, "b": 19.235, "c": 6.157}, "sites": [["In", "4a", 0, 0.1667, 0], ["Ga", "4a", 0, 0.3856, 0.0555], ["S", "4a", 0, 0.0646, 0.7064], ["S", "4a", 0, 0.2797, 0.2402], ["S", "4a", 0, 0.3969, 0.6948]], "relaxed_in": "r²SCAN+rVV10", "starting_structure": "a calculated one from the Materials Project"}, "values": {"infrared_active_lines": 22, "strongest_line_cm-1": 256, "its_intensity_km_per_mol": 373, "total_intensity_km_per_mol": 1760, "highest_polar_longitudinal_frequency_cm-1": 419, "lines": [{"frequency_cm-1": 43, "symmetry": "A2", "relative_intensity": null, "raman_active": true, "kinetic_energy": "In 54%, S 26%, Ga 20%"}, {"frequency_cm-1": 56, "symmetry": "B2 (∥ b)", "relative_intensity": 0, "raman_active": true, "kinetic_energy": "Ga 35%, In 34%, S 32%"}, {"frequency_cm-1": 72, "symmetry": "A1 (∥ c)", "relative_intensity": 0, "raman_active": true, "kinetic_energy": "Ga 62%, S 28%"}, {"frequency_cm-1": 91, "symmetry": "A2", "relative_intensity": null, "raman_active": true, "kinetic_energy": "Ga 54%, In 27%, S 19%"}, {"frequency_cm-1": 98, "symmetry": "B1 (∥ a)", "relative_intensity": 0, "raman_active": true, "kinetic_energy": "Ga 48%, In 35%, S 18%"}, {"frequency_cm-1": 102, "symmetry": "B2 (∥ b)", "relative_intensity": 0, "raman_active": true, "kinetic_energy": "Ga 46%, In 34%, S 20%"}, {"frequency_cm-1": 106, "symmetry": "A1 (∥ c)", "relative_intensity": 1, "raman_active": true, "kinetic_energy": "In 76%, S 17%"}, {"frequency_cm-1": 125, "symmetry": "A1 (∥ c)", "relative_intensity": 12, "raman_active": true, "kinetic_energy": "S 43%, In 36%, Ga 21%"}, {"frequency_cm-1": 165, "symmetry": "B2 (∥ b)", "relative_intensity": 4, "raman_active": true, "kinetic_energy": "In 58%, S 33%"}, {"frequency_cm-1": 173, "symmetry": "B1 (∥ a)", "relative_intensity": 33, "raman_active": true, "kinetic_energy": "S 92%"}, {"frequency_cm-1": 184, "symmetry": "A2", "relative_intensity": null, "raman_active": true, "kinetic_energy": "S 98%"}, {"frequency_cm-1": 185, "symmetry": "A1 (∥ c)", "relative_intensity": 7, "raman_active": true, "kinetic_energy": "S 95%"}, {"frequency_cm-1": 210, "symmetry": "B2 (∥ b)", "relative_intensity": 0, "raman_active": true, "kinetic_energy": "S 90%"}, {"frequency_cm-1": 220, "symmetry": "A1 (∥ c)", "relative_intensity": 69, "raman_active": true, "kinetic_energy": "S 79%, In 15%"}, {"frequency_cm-1": 250, "symmetry": "B2 (∥ b)", "relative_intensity": 16, "raman_active": true, "kinetic_energy": "S 68%, In 19%"}, {"frequency_cm-1": 256, "symmetry": "B1 (∥ a)", "relative_intensity": 100, "raman_active": true, "kinetic_energy": "S 78%, In 18%"}, {"frequency_cm-1": 261, "symmetry": "A2", "relative_intensity": null, "raman_active": true, "kinetic_energy": "S 80%, In 18%"}, {"frequency_cm-1": 267, "symmetry": "A1 (∥ c)", "relative_intensity": 40, "raman_active": true, "kinetic_energy": "S 62%, Ga 26%"}, {"frequency_cm-1": 280, "symmetry": "B2 (∥ b)", "relative_intensity": 2, "raman_active": true, "kinetic_energy": "S 84%, Ga 15%"}, {"frequency_cm-1": 318, "symmetry": "A2", "relative_intensity": null, "raman_active": true, "kinetic_energy": "S 76%, Ga 23%", "motion": "stretches Ga–S"}, {"frequency_cm-1": 319, "symmetry": "B1 (∥ a)", "relative_intensity": 54, "raman_active": true, "kinetic_energy": "S 78%, Ga 22%", "motion": "stretches Ga–S"}, {"frequency_cm-1": 322, "symmetry": "B2 (∥ b)", "relative_intensity": 11, "raman_active": true, "kinetic_energy": "S 70%, Ga 29%", "motion": "stretches Ga–S"}, {"frequency_cm-1": 322, "symmetry": "A1 (∥ c)", "relative_intensity": 1, "raman_active": true, "kinetic_energy": "S 80%, Ga 19%", "motion": "stretches Ga–S"}, {"frequency_cm-1": 336, "symmetry": "B2 (∥ b)", "relative_intensity": 45, "raman_active": true, "kinetic_energy": "S 90%", "motion": "stretches Ga–S"}, {"frequency_cm-1": 346, "symmetry": "A1 (∥ c)", "relative_intensity": 12, "raman_active": true, "kinetic_energy": "S 82%", "motion": "stretches Ga–S"}, {"frequency_cm-1": 389, "symmetry": "A1 (∥ c)", "relative_intensity": 61, "raman_active": true, "kinetic_energy": "S 80%, Ga 20%", "motion": "stretches Ga–S"}, {"frequency_cm-1": 392, "symmetry": "B2 (∥ b)", "relative_intensity": 1, "raman_active": true, "kinetic_energy": "S 79%, Ga 21%", "motion": "stretches Ga–S"}]}, "ground_state": {"method": "r²SCAN+rVV10", "program": "dft", "energy_above_hull_meV_per_atom": 0, "magnetic_order": "none"}, "notes_on_the_results": {"notes": ["The Born charges, as means over directions and each element's atoms, are 3.37 for In, 2.53 for Ga and −1.97 for S. A line's dipole needn't follow from the mean Born charges, since their principal values run from 2.50 to 3.82 for In, from 1.54 to 3.16 for Ga and from −2.87 to −0.94 for S."]}, "run_times": {"this_property": ["r²SCAN+rVV10 finite-difference Γ-point phonons with their ground state (10 atoms, 60 k-points): 56 s on 16 vCPUs (AMD EPYC).", "r²SCAN DFPT permittivity and Born charges with their ground state (10 atoms, 60 k-points, further k-points of its own for the field's response): 32 s on 4 vCPUs (AMD EPYC 9R45).", "Together these used 17 vCPU-minutes."]}}